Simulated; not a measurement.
{"formula": "LaAlTeO6", "space_group": "P-31c", "property": "effective masses", "method": {"name": "r²SCAN without spin–orbit coupling or phonons, as the bare bands' conductivity masses, averaged over each edge's carriers at 300 K", "program": "The DFT code and BoltzTraP2 26.3.1", "known_error": "We have no test on bands as narrow as its holes', whose masses depend strongly on the functional, and whose real carriers often hop as small polarons, while in our tests the electrons' masses of 12 semiconductors were 8% off HSE06's."}, "notes": ["A carrier's mass is the harmonic mean over directions.", "The distance to the next band is the least at one k-point, among the states within 0.1 eV of the edge.", "Coordinates of k are in the reciprocal axes of the conventional cell.", "The remaining notes are on the crystal's structure and ground state.", "The gap in r²SCAN is typically 20 to 30% too narrow, by our tests."], "caution": "Some of these results are doubtful; see the notes after them.", "values": {"electron_mass_mₑ": 0.76, "electron_masses_by_direction_mₑ": {"in the ab plane": 0.64, "along c": 1.2}, "electron_density_of_states_mass_mₑ": 0.74, "effective_density_of_conduction_states_at_300_K_per_cm3": 1.6e+19, "conduction_bottom_at": "Γ", "distance_to_the_next_conduction_band_eV": 0.19, "hole_mass_mₑ": 4.2, "hole_masses_by_direction_mₑ": {"in the ab plane": 4.2, "along c": 4.2}, "hole_density_of_states_mass_mₑ": 13, "effective_density_of_valence_states_at_300_K_per_cm3": 1.2e+21, "valence_top_at": "near k = (0.19, 0.17, 0.17)", "distance_to_the_next_valence_band_eV": 0.0}, "structure": {"cell": {"a": 5.069, "c": 10.484}, "sites": [["La", "2b", 0, 0, 0], ["Al", "2c", "1/3", "2/3", 0.25], ["Te", "2d", "2/3", "1/3", 0.25], ["O", "12i", 0.0018, 0.3771, 0.1478]], "relaxed_in": "r²SCAN", "starting_structure": "a calculated one from the Alexandria database"}, "ground_state": {"method": "r²SCAN", "program": "dft", "energy_above_hull_meV_per_atom": 0, "magnetic_order": "none"}, "notes_on_the_results": {"notes": ["HSE06 puts the valence top near k = (0.25, 0, 0), so the holes' masses may differ from these."]}, "run_times": {"this_property": ["r²SCAN single point with band energies, 3 runs (18 atoms, 48 k-points): from 6 s (bands at 1 k-point) to 11 s (bands at 31 k-points) on 4 vCPUs (AMD EPYC), summing to 27 s.", "r²SCAN single point with band energies, 4 runs (18 atoms, 48 k-points): from 8 s (bands at 218 k-points) to 19 s (bands at 320 k-points) on 16 vCPUs (AMD EPYC), summing to 58 s.", "BoltzTraP2, band interpolation and Boltzmann transport (18 atoms, 10 bands, 483 irreducible k-points): 36 s on 4 vCPUs (AMD EPYC).", "Together these used 20 vCPU-minutes."]}}